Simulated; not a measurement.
{"material": "amorphous Al₀.₆B₀.₄O₁.₅ on SiGe", "family": "amorphous insulators on silicon, germanium and other cubic channels", "design": {"channel": "SiGe", "host": "Al", "guest": "B", "share": 0.4, "nitrogen": 0}, "what": "one periodic stack of amorphous Al₀.₆B₀.₄O₁.₅ and SiGe(001), with two interfaces", "formula": "Al36B24Ge44O106Si44", "method": "A stack is periodic, with two abrupt interfaces on SiGe(001), and has no native oxide, interlayer, hydrogen or fixed charge. The insulator has just enough extra anions to take the electrons of the faces' cut bonds. The channel is an unstrained, ordered cell of eight atoms, and not a random alloy. The insulator was melted and quenched between the faces by the learned potential PET-MAD, with every mass set to 25 u, under restraints that keep the channel whole, its back bonds free of anions, the anions apart and the film unpolarised. Then r²SCAN relaxed it for up to about eight steps at one k-point, with the channel's inner planes held, and lined up the two sides by the potentials at their atoms. The insulator's edges are medians over 6 cells of the glass alone, which PET-MAD quenched and r²SCAN relaxed. They are from PBE0 with 1/ε∞ of exact exchange, in one snapshot of PET-MAD's zero-point and 300 K vibrations. The channel's edges are HSE06's at r²SCAN's lattice, with the valence edge raised as spin–orbit coupling raises r²SCAN's. The code is our DFT code, but for the channel's lattice and spin–orbit shift and the glass's ε∞, which are VASP's.", "check_against_measurements": {"summary": "This method failed its check, against internal photoemission from one group on 12 channels and photoemission from seven groups on silicon. Between channels, a change in the insulator's conduction edge over the channel's valence edge was 0.68 eV off (root mean square), where 0.5 was allowed and predicting no change gives 0.70. A change of insulator was 0.69 eV off for electrons, against 0.64, and 0.87 for holes, against 0.92. Without silica, both were about twice as far off as predicting no change. Against internal photoemission, the conduction edges of insulators other than silica lay 0.5 eV too low on silicon, on average, and 0.5 eV too high on germanium. Barriers for holes were 0.7 eV too high on average, and Al₂O₃'s and HfO₂'s on silicon 0.9 to 2.3 eV too high. Nine of the alloy channels weren't compared, SiGe among them. The channel's gap, which the barrier for electrons subtracts, is unchecked, as are the density, the permittivity and the bonds.", "properties": {}}, "caveats": ["The potential feels no long-range field, and it sets where the ions near the interface end up, and so the interface's dipole. Melting eight pairs again in r²SCAN moved their mean barriers by up to 0.7 eV, and the standard errors leave that out.", "A stack has a gap if r²SCAN gives it over 0.3 eV at its one k-point. The others are averaged in, and the mean is unsound if they are the majority.", "By our own rule, a cell is partly crystallised if its cations' strongest Bragg peak is over half a perfect crystal's. Glassy ones have 0.15 to 0.4 of it, and some lie between.", "The hybrid's gaps of these glasses can miss those of real films by about 2 eV either way. Silica's is 9.9 eV against a measured 8.9 (Afanas'ev and Stesmans, 2000)."], "this_stack": {"electron_barrier_ev": 2.088, "hole_barrier_ev": 5.355, "r2scan_gap_at_one_k_point_ev": 0.66}, "mean_of_all_stacks": {"electron_barrier_ev": 2.544, "hole_barrier_ev": 4.9, "percent_with_a_gap": 90.0}, "partly_crystallised": false, "strongest_bragg_peak_of_the_cations": 0.203, "mean_atom_of_the_channel_faces": {"bonds_to_insulator_anions": 2.0, "bonds_to_insulator_cations": 0.0, "bonds_along_the_face": 0.0, "share_with_under_four_bonds": 0.062}, "largest_force_left_ev_angstrom": 0.435, "quench_ps": 14.1, "structure_from_learned_potential": {"lattice_angstrom": [[11.106, 0.0, 0.0], [0.0, 11.106, 0.0], [0.0, 0.0, 31.609]], "sites_fractional": [["Si", 0.0316, 0.9597, 0.4494], ["Ge", 0.2505, 0.273, 0.4382], ["Si", 0.9897, 0.4903, 0.4301], ["Ge", 0.273, 0.7229, 0.438], ["Si", 0.5733, 0.0032, 0.4605], ["Ge", 0.7265, 0.2306, 0.434], ["Si", 0.4792, 0.468, 0.4405], ["Ge", 0.7105, 0.7029, 0.4387], ["Si", 0.1176, 0.3734, 0.3887], ["Ge", 0.3818, 0.1126, 0.402], ["Si", 0.1328, 0.8561, 0.3959], ["Ge", 0.3942, 0.6071, 0.391], ["Si", 0.6173, 0.3729, 0.3928], ["Ge", 0.8923, 0.1054, 0.4033], ["Si", 0.6176, 0.8754, 0.4007], ["Ge", 0.8672, 0.6252, 0.3922], ["Si", 0.9962, 0.2388, 0.3519], ["Ge", 0.2479, 0.9987, 0.3538], ["Si", 0.0016, 0.7469, 0.3515], ["Ge", 0.2476, 0.5001, 0.3492], ["Si", 0.4934, 0.2438, 0.3522], ["Ge", 0.7499, 0.9968, 0.3551], ["Si", 0.5053, 0.7533, 0.3523], ["Ge", 0.7421, 0.498, 0.3498], ["Si", 0.1223, 0.125, 0.3074], ["Ge", 0.3778, 0.375, 0.3074], ["Si", 0.1223, 0.625, 0.3074], ["Ge", 0.3778, 0.875, 0.3074], ["Si", 0.6223, 0.125, 0.3074], ["Ge", 0.8778, 0.375, 0.3074], ["Si", 0.6223, 0.625, 0.3074], ["Ge", 0.8778, 0.875, 0.3074], ["Si", 0.0027, 0.0, 0.2635], ["Ge", 0.2472, 0.25, 0.2635], ["Si", 0.0027, 0.5, 0.2635], ["Ge", 0.2472, 0.75, 0.2635], ["Si", 0.5027, 0.0, 0.2635], ["Ge", 0.7472, 0.25, 0.2635], ["Si", 0.5027, 0.5, 0.2635], ["Ge", 0.7472, 0.75, 0.2635], ["Si", 0.1223, 0.375, 0.2196], ["Ge", 0.3778, 0.125, 0.2196], ["Si", 0.1223, 0.875, 0.2196], ["Ge", 0.3778, 0.625, 0.2196], ["Si", 0.6223, 0.375, 0.2196], ["Ge", 0.8778, 0.125, 0.2196], ["Si", 0.6223, 0.875, 0.2196], ["Ge", 0.8778, 0.625, 0.2196], ["Si", 0.0027, 0.25, 0.1757], ["Ge", 0.2472, 0.0, 0.1757], ["Si", 0.0027, 0.75, 0.1757], ["Ge", 0.2472, 0.5, 0.1757], ["Si", 0.5027, 0.25, 0.1757], ["Ge", 0.7472, 0.0, 0.1757], ["Si", 0.5027, 0.75, 0.1757], ["Ge", 0.7472, 0.5, 0.1757], ["Si", 0.1223, 0.125, 0.1318], ["Ge", 0.3778, 0.375, 0.1318], ["Si", 0.1223, 0.625, 0.1318], ["Ge", 0.3778, 0.875, 0.1318], ["Si", 0.6223, 0.125, 0.1318], ["Ge", 0.8778, 0.375, 0.1318], ["Si", 0.6223, 0.625, 0.1318], ["Ge", 0.8778, 0.875, 0.1318], ["Si", 0.0013, 0.0071, 0.087], ["Ge", 0.2484, 0.2478, 0.0876], ["Si", 0.0026, 0.5024, 0.088], ["Ge", 0.2472, 0.7504, 0.086], ["Si", 0.501, 0.0042, 0.0865], ["Ge", 0.7473, 0.2529, 0.0843], ["Si", 0.5065, 0.4977, 0.0878], ["Ge", 0.7436, 0.7558, 0.0909], ["Si", 0.1216, 0.3744, 0.0449], ["Ge", 0.384, 0.1344, 0.0413], ["Si", 0.1234, 0.8842, 0.0437], ["Ge", 0.3891, 0.6274, 0.0447], ["Si", 0.6248, 0.3835, 0.0392], ["Ge", 0.8908, 0.1415, 0.0397], ["Si", 0.626, 0.8786, 0.0454], ["Ge", 0.8826, 0.6423, 0.0497], ["Si", 0.0401, 0.2444, 0.9924], ["Ge", 0.2381, 0.0201, 0.9983], ["Si", 0.9753, 0.7853, 0.0032], ["Ge", 0.2648, 0.4855, 0.0038], ["Si", 0.475, 0.2854, 0.9959], ["Ge", 0.7701, 0.9924, 0.0031], ["Si", 0.5335, 0.7321, 0.0022], ["Ge", 0.7535, 0.5358, 0.0025], ["O", 0.5962, 0.4223, 0.5951], ["O", 0.7162, 0.1892, 0.8028], ["B", 0.4156, 0.5845, 0.7214], ["Al", 0.6808, 0.5479, 0.6078], ["O", 0.909, 0.3864, 0.4539], ["Al", 0.1273, 0.2563, 0.6358], ["O", 0.4323, 0.8628, 0.7585], ["O", 0.444, 0.3635, 0.6478], ["O", 0.4441, 0.7989, 0.9707], ["Al", 0.0179, 0.5495, 0.9485], ["Al", 0.4618, 0.7522, 0.651], ["O", 0.824, 0.0646, 0.7474], ["O", 0.6052, 0.5033, 0.8122], ["Al", 0.34, 0.379, 0.6901], ["O", 0.7313, 0.3088, 0.4833], ["Al", 0.1001, 0.8502, 0.7386], ["O", 0.675, 0.8903, 0.753], ["O", 0.2203, 0.303, 0.5942], ["O", 0.4164, 0.2467, 0.5678], ["O", 0.3534, 0.4874, 0.5644], ["O", 0.8253, 0.4737, 0.5159], ["B", 0.495, 0.7273, 0.8845], ["O", 0.254, 0.1125, 0.5605], ["O", 0.7625, 0.3029, 0.9357], ["B", 0.554, 0.6796, 0.5711], ["O", 0.0475, 0.551, 0.7984], ["O", 0.3032, 0.8867, 0.5265], ["O", 0.4517, 0.2827, 0.8383], ["O", 0.0656, 0.5775, 0.4597], ["Al", 0.3416, 0.8331, 0.9313], ["Al", 0.0597, 0.7526, 0.9042], ["O", 0.3402, 0.7912, 0.6224], ["O", 0.0745, 0.3816, 0.8612], ["O", 0.9642, 0.8582, 0.7104], ["O", 0.61, 0.2547, 0.6952], ["Al", 0.5681, 0.1828, 0.8361], ["Al", 0.1956, 0.4915, 0.5817], ["O", 0.9498, 0.8538, 0.4695], ["O", 0.4577, 0.5439, 0.7597], ["O", 0.6577, 0.6319, 0.5549], ["B", 0.5637, 0.5667, 0.7799], ["O", 0.1827, 0.3595, 0.6754], ["O", 0.8759, 0.646, 0.6629], ["Al", 0.9863, 0.8982, 0.5791], ["O", 0.3262, 0.5303, 0.701], ["O", 0.2185, 0.7437, 0.9106], ["B", 0.9672, 0.1468, 0.536], ["O", 0.0183, 0.4797, 0.6998], ["O", 0.0228, 0.7156, 0.9601], ["B", 0.6538, 0.9325, 0.6746], ["O", 0.9394, 0.3233, 0.7769], ["O", 0.8446, 0.543, 0.7441], ["O", 0.1109, 0.4512, 0.5341], ["O", 0.4516, 0.7059, 0.5501], ["O", 0.3892, 0.1082, 0.8737], ["B", 0.177, 0.8513, 0.8174], ["O", 0.0241, 0.3176, 0.9479], ["O", 0.976, 0.3022, 0.6405], ["B", 0.1828, 0.0532, 0.688], ["Al", 0.9806, 0.2884, 0.8949], ["O", 0.4989, 0.534, 0.4854], ["B", 0.7663, 0.3974, 0.9086], ["Al", 0.6719, 0.5677, 0.8572], ["B", 0.7036, 0.1351, 0.6004], ["O", 0.5647, 0.6734, 0.6161], ["O", 0.766, 0.8779, 0.6783], ["Al", 0.6141, 0.3447, 0.649], ["O", 0.644, 0.0543, 0.6713], ["O", 0.8709, 0.4027, 0.8827], ["O", 0.3619, 0.292, 0.7345], ["O", 0.952, 0.756, 0.6102], ["Al", 0.9623, 0.5105, 0.8521], ["O", 0.5951, 0.1407, 0.4457], ["Al", 0.1074, 0.6094, 0.5123], ["Al", 0.6882, 0.0293, 0.782], ["O", 0.1874, 0.5321, 0.9542], ["B", 0.8992, 0.7908, 0.5038], ["B", 0.3627, 0.2223, 0.8593], ["O", 0.4732, 0.6802, 0.7022], ["O", 0.5322, 0.0283, 0.815], ["O", 0.4464, 0.8496, 0.8866], ["Al", 0.2762, 0.5922, 0.9065], ["B", 0.2008, 0.3809, 0.8641], ["O", 0.0216, 0.5975, 0.8942], ["B", 0.8975, 0.65, 0.6195], ["O", 0.38, 0.8297, 0.4577], ["O", 0.8232, 0.5909, 0.833], ["O", 0.8651, 0.1227, 0.5149], ["Al", 0.9817, 0.4607, 0.7564], ["O", 0.0201, 0.0583, 0.5607], ["B", 0.3778, 0.9028, 0.4923], ["B", 0.9824, 0.058, 0.6503], ["O", 0.5275, 0.2206, 0.9552], ["O", 0.1056, 0.0947, 0.6519], ["O", 0.1238, 0.697, 0.749], ["B", 0.1051, 0.4594, 0.6682], ["Al", 0.4459, 0.3833, 0.5906], ["O", 0.5686, 0.0924, 0.7408], ["Al", 0.8266, 0.9019, 0.7355], ["Al", 0.8456, 0.4992, 0.6896], ["Al", 0.5542, 0.7915, 0.7365], ["O", 0.9333, 0.1563, 0.8743], ["O", 0.6395, 0.6438, 0.9838], ["O", 0.1214, 0.0163, 0.4839], ["O", 0.2616, 0.6411, 0.4889], ["Al", 0.6652, 0.1802, 0.9346], ["O", 0.2493, 0.2682, 0.8655], ["O", 0.5552, 0.8614, 0.6778], ["O", 0.174, 0.2885, 0.4878], ["O", 0.1131, 0.5138, 0.6305], ["O", 0.0805, 0.9055, 0.7928], ["O", 0.6631, 0.1497, 0.879], ["O", 0.9654, 0.6908, 0.5248], ["Al", 0.929, 0.8823, 0.8229], ["O", 0.8462, 0.3105, 0.702], ["O", 0.8986, 0.1256, 0.6693], ["O", 0.7173, 0.0475, 0.9556], ["O", 0.8739, 0.5121, 0.9659], ["O", 0.2681, 0.9602, 0.9486], ["O", 0.7036, 0.2351, 0.6183], ["O", 0.2493, 0.1492, 0.6986], ["O", 0.8031, 0.9829, 0.8249], ["O", 0.1381, 0.8779, 0.5727], ["B", 0.605, 0.1372, 0.7017], ["O", 0.6354, 0.6657, 0.765], ["Al", 0.3875, 0.5859, 0.5198], ["O", 0.5996, 0.7064, 0.8651], ["Al", 0.4459, 0.0133, 0.7649], ["O", 0.1898, 0.646, 0.5623], ["Al", 0.7763, 0.0016, 0.5289], ["O", 0.321, 0.1022, 0.7676], ["O", 0.2705, 0.9124, 0.8312], ["Al", 0.801, 0.1195, 0.8527], ["O", 0.2611, 0.4844, 0.8685], ["O", 0.3691, 0.3762, 0.4489], ["B", 0.821, 0.391, 0.4859], ["O", 0.4251, 0.6442, 0.9046], ["O", 0.9842, 0.8451, 0.8712], ["O", 0.8694, 0.8757, 0.5405], ["O", 0.3693, 0.3795, 0.9818], ["O", 0.7851, 0.7289, 0.4917], ["O", 0.8685, 0.7916, 0.7803], ["O", 0.4517, 0.0007, 0.4899], ["B", 0.0989, 0.3318, 0.5177], ["Al", 0.8121, 0.6164, 0.5332], ["O", 0.6787, 0.958, 0.4911], ["O", 0.8392, 0.5776, 0.5921], ["O", 0.1789, 0.9446, 0.7043], ["O", 0.6777, 0.4765, 0.901], ["Al", 0.2695, 0.7845, 0.5736], ["Al", 0.1758, 0.9993, 0.5371], ["B", 0.3006, 0.2159, 0.5717], ["Al", 0.4052, 0.9683, 0.8518], ["B", 0.114, 0.6583, 0.7893], ["Al", 0.8321, 0.2264, 0.7562], ["O", 0.0142, 0.2619, 0.5367], ["O", 0.1612, 0.7253, 0.8221], ["O", 0.713, 0.0378, 0.5798], ["O", 0.7115, 0.4761, 0.6595], ["Al", 0.907, 0.8179, 0.661], ["O", 0.8765, 0.8796, 0.9859], ["B", 0.3114, 0.1838, 0.7365], ["O", 0.9525, 0.954, 0.6319], ["Al", 0.7931, 0.6508, 0.7818], ["B", 0.9049, 0.2504, 0.6701], ["O", 0.1315, 0.1349, 0.9839]]}, "structure_after_r2scan": {"lattice_angstrom": [[11.106, 0.0, 0.0], [0.0, 11.106, 0.0], [0.0, 0.0, 31.609]], "sites_fractional": [["Si", 0.0273, 0.9614, 0.4498], ["Ge", 0.2452, 0.2825, 0.4385], ["Si", 0.9864, 0.4931, 0.4306], ["Ge", 0.2718, 0.7264, 0.4373], ["Si", 0.589, 0.9983, 0.4568], ["Ge", 0.7264, 0.2299, 0.4324], ["Si", 0.4782, 0.4688, 0.4402], ["Ge", 0.7002, 0.6903, 0.4425], ["Si", 0.1134, 0.3762, 0.3878], ["Ge", 0.368, 0.1272, 0.3982], ["Si", 0.1301, 0.8577, 0.3971], ["Ge", 0.3918, 0.6086, 0.3915], ["Si", 0.6191, 0.3757, 0.3934], ["Ge", 0.8922, 0.1049, 0.4044], ["Si", 0.63, 0.8661, 0.3984], ["Ge", 0.8656, 0.6343, 0.3937], ["Si", 0.9952, 0.237, 0.3523], ["Ge", 0.247, 0.9945, 0.3535], ["Si", 0.0016, 0.747, 0.3515], ["Ge", 0.248, 0.4995, 0.3491], ["Si", 0.4969, 0.2478, 0.352], ["Ge", 0.7509, 0.9969, 0.3545], ["Si", 0.5056, 0.7521, 0.3519], ["Ge", 0.745, 0.5011, 0.3505], ["Si", 0.1223, 0.125, 0.3074], ["Ge", 0.3778, 0.375, 0.3074], ["Si", 0.1223, 0.625, 0.3074], ["Ge", 0.3778, 0.875, 0.3074], ["Si", 0.6223, 0.125, 0.3074], ["Ge", 0.8778, 0.375, 0.3074], ["Si", 0.6223, 0.625, 0.3074], ["Ge", 0.8778, 0.875, 0.3074], ["Si", 0.0027, 0.0, 0.2635], ["Ge", 0.2472, 0.25, 0.2635], ["Si", 0.0027, 0.5, 0.2635], ["Ge", 0.2472, 0.75, 0.2635], ["Si", 0.5027, 0.0, 0.2635], ["Ge", 0.7472, 0.25, 0.2635], ["Si", 0.5027, 0.5, 0.2635], ["Ge", 0.7472, 0.75, 0.2635], ["Si", 0.1223, 0.375, 0.2196], ["Ge", 0.3778, 0.125, 0.2196], ["Si", 0.1223, 0.875, 0.2196], ["Ge", 0.3778, 0.625, 0.2196], ["Si", 0.6223, 0.375, 0.2196], ["Ge", 0.8778, 0.125, 0.2196], ["Si", 0.6223, 0.875, 0.2196], ["Ge", 0.8778, 0.625, 0.2196], ["Si", 0.0027, 0.25, 0.1757], ["Ge", 0.2472, 0.0, 0.1757], ["Si", 0.0027, 0.75, 0.1757], ["Ge", 0.2472, 0.5, 0.1757], ["Si", 0.5027, 0.25, 0.1757], ["Ge", 0.7472, 0.0, 0.1757], ["Si", 0.5027, 0.75, 0.1757], ["Ge", 0.7472, 0.5, 0.1757], ["Si", 0.1223, 0.125, 0.1318], ["Ge", 0.3778, 0.375, 0.1318], ["Si", 0.1223, 0.625, 0.1318], ["Ge", 0.3778, 0.875, 0.1318], ["Si", 0.6223, 0.125, 0.1318], ["Ge", 0.8778, 0.375, 0.1318], ["Si", 0.6223, 0.625, 0.1318], ["Ge", 0.8778, 0.875, 0.1318], ["Si", 0.0006, 0.0071, 0.0871], ["Ge", 0.2498, 0.2458, 0.0879], ["Si", 0.0017, 0.5022, 0.0889], ["Ge", 0.2468, 0.7508, 0.0865], ["Si", 0.5, 0.0038, 0.0867], ["Ge", 0.7471, 0.2526, 0.0846], ["Si", 0.5051, 0.497, 0.088], ["Ge", 0.7431, 0.7558, 0.0914], ["Si", 0.1216, 0.3744, 0.0463], ["Ge", 0.3816, 0.1307, 0.0399], ["Si", 0.12, 0.8814, 0.0436], ["Ge", 0.3857, 0.6257, 0.045], ["Si", 0.6225, 0.3809, 0.0393], ["Ge", 0.8879, 0.1393, 0.0391], ["Si", 0.6242, 0.8773, 0.0457], ["Ge", 0.8792, 0.6381, 0.0504], ["Si", 0.038, 0.248, 0.9944], ["Ge", 0.2283, 0.0211, 0.9983], ["Si", 0.9714, 0.779, 0.0047], ["Ge", 0.2662, 0.4795, 0.005], ["Si", 0.4756, 0.2815, 0.9957], ["Ge", 0.7694, 0.9859, 0.0036], ["Si", 0.5303, 0.7307, 0.0037], ["Ge", 0.747, 0.5351, 0.0034], ["O", 0.5993, 0.4165, 0.5956], ["O", 0.7586, 0.1891, 0.7985], ["B", 0.41, 0.5891, 0.7204], ["Al", 0.6831, 0.5421, 0.6078], ["O", 0.9033, 0.3896, 0.4535], ["Al", 0.1276, 0.2577, 0.6323], ["O", 0.4391, 0.8672, 0.7591], ["O", 0.4454, 0.3606, 0.647], ["O", 0.4408, 0.7949, 0.9714], ["Al", 0.0114, 0.5321, 0.9506], ["Al", 0.4668, 0.7554, 0.6508], ["O", 0.8534, 0.052, 0.7456], ["O", 0.5961, 0.5089, 0.8121], ["Al", 0.3402, 0.3767, 0.6885], ["O", 0.7295, 0.3025, 0.4832], ["Al", 0.1075, 0.8476, 0.7409], ["O", 0.6833, 0.8948, 0.7508], ["O", 0.2295, 0.3061, 0.5938], ["O", 0.4204, 0.2427, 0.5667], ["O", 0.3591, 0.4884, 0.5647], ["O", 0.8212, 0.468, 0.5171], ["B", 0.4851, 0.7178, 0.8869], ["O", 0.2499, 0.1155, 0.5596], ["O", 0.7647, 0.2983, 0.9366], ["B", 0.5548, 0.6752, 0.5715], ["O", 0.0483, 0.553, 0.7997], ["O", 0.317, 0.8875, 0.5255], ["O", 0.4327, 0.2807, 0.8509], ["O", 0.0682, 0.5723, 0.4609], ["Al", 0.3305, 0.8248, 0.9348], ["Al", 0.0514, 0.7418, 0.9075], ["O", 0.3472, 0.7997, 0.6218], ["O", 0.063, 0.3745, 0.8622], ["O", 0.9726, 0.8312, 0.7132], ["O", 0.6043, 0.2535, 0.6968], ["Al", 0.5224, 0.1547, 0.8554], ["Al", 0.2025, 0.4948, 0.582], ["O", 0.9528, 0.8488, 0.4694], ["O", 0.4492, 0.5525, 0.7597], ["O", 0.6572, 0.6262, 0.5554], ["B", 0.557, 0.5711, 0.7793], ["O", 0.1831, 0.3521, 0.6748], ["O", 0.8804, 0.6392, 0.6624], ["Al", 0.9938, 0.9034, 0.5811], ["O", 0.3269, 0.5293, 0.6985], ["O", 0.2107, 0.7347, 0.9135], ["B", 0.9714, 0.1537, 0.5438], ["O", 0.0238, 0.4797, 0.6994], ["O", 0.0176, 0.7031, 0.9626], ["B", 0.667, 0.9305, 0.6782], ["O", 0.9732, 0.3172, 0.7731], ["O", 0.8494, 0.5345, 0.7447], ["O", 0.1174, 0.4543, 0.535], ["O", 0.4537, 0.7061, 0.5504], ["O", 0.382, 0.1023, 0.8832], ["B", 0.1627, 0.8499, 0.8218], ["O", 0.0183, 0.3295, 0.9503], ["O", 0.9769, 0.3036, 0.6392], ["B", 0.2023, 0.055, 0.6882], ["Al", 0.9688, 0.2852, 0.8983], ["O", 0.4975, 0.531, 0.486], ["B", 0.7606, 0.3943, 0.9098], ["Al", 0.6635, 0.5631, 0.8586], ["B", 0.7007, 0.1319, 0.5983], ["O", 0.5649, 0.6682, 0.6167], ["O", 0.7811, 0.8776, 0.678], ["Al", 0.6133, 0.3398, 0.6498], ["O", 0.6519, 0.0516, 0.6784], ["O", 0.8625, 0.399, 0.8828], ["O", 0.3592, 0.2969, 0.7345], ["O", 0.9493, 0.7545, 0.6092], ["Al", 0.9561, 0.5064, 0.8535], ["O", 0.5945, 0.1358, 0.4396], ["Al", 0.1104, 0.6111, 0.5127], ["Al", 0.7148, 0.0375, 0.7783], ["O", 0.1842, 0.5236, 0.9559], ["B", 0.9019, 0.7901, 0.5046], ["B", 0.3429, 0.2213, 0.8712], ["O", 0.4665, 0.6868, 0.7022], ["O", 0.5049, 0.0221, 0.8235], ["O", 0.4318, 0.8387, 0.8886], ["Al", 0.2683, 0.5831, 0.9091], ["B", 0.1862, 0.3745, 0.8693], ["O", 0.0166, 0.5873, 0.8964], ["B", 0.8973, 0.6473, 0.6187], ["O", 0.3827, 0.8318, 0.4554], ["O", 0.8169, 0.5833, 0.8338], ["O", 0.8782, 0.1312, 0.518], ["Al", 0.9943, 0.4613, 0.7561], ["O", 0.0071, 0.0712, 0.5736], ["B", 0.3922, 0.8994, 0.4908], ["B", 0.0019, 0.0539, 0.6503], ["O", 0.5289, 0.2188, 0.9541], ["O", 0.1201, 0.1032, 0.6549], ["O", 0.143, 0.6966, 0.7528], ["B", 0.109, 0.4552, 0.668], ["Al", 0.4489, 0.3798, 0.5897], ["O", 0.5805, 0.0976, 0.7479], ["Al", 0.8386, 0.8895, 0.7359], ["Al", 0.8504, 0.4925, 0.6897], ["Al", 0.5579, 0.7946, 0.7364], ["O", 0.9257, 0.1513, 0.8782], ["O", 0.6348, 0.643, 0.9841], ["O", 0.1154, 0.0163, 0.486], ["O", 0.2627, 0.647, 0.4895], ["Al", 0.6694, 0.1754, 0.9359], ["O", 0.2298, 0.2601, 0.8784], ["O", 0.5697, 0.8555, 0.6776], ["O", 0.1684, 0.2875, 0.4884], ["O", 0.1205, 0.5114, 0.6306], ["O", 0.0696, 0.8978, 0.795], ["O", 0.6619, 0.1492, 0.8788], ["O", 0.9675, 0.6879, 0.5251], ["Al", 0.9187, 0.8737, 0.8255], ["O", 0.8539, 0.2972, 0.7017], ["O", 0.9075, 0.1183, 0.6639], ["O", 0.7153, 0.0405, 0.9558], ["O", 0.8597, 0.5106, 0.964], ["O", 0.2588, 0.9554, 0.9491], ["O", 0.6973, 0.2252, 0.6201], ["O", 0.2931, 0.1347, 0.6932], ["O", 0.7987, 0.9802, 0.8257], ["O", 0.1439, 0.8817, 0.5694], ["B", 0.6092, 0.1382, 0.7065], ["O", 0.6354, 0.6645, 0.763], ["Al", 0.3883, 0.5871, 0.5194], ["O", 0.5914, 0.7014, 0.8679], ["Al", 0.4525, 0.0155, 0.7702], ["O", 0.1959, 0.6486, 0.5633], ["Al", 0.7892, 0.0069, 0.5274], ["O", 0.3283, 0.1056, 0.767], ["O", 0.2488, 0.9206, 0.8362], ["Al", 0.7996, 0.1256, 0.8502], ["O", 0.2492, 0.4762, 0.8707], ["O", 0.3674, 0.3773, 0.4502], ["B", 0.8168, 0.3877, 0.486], ["O", 0.4176, 0.6321, 0.9062], ["O", 0.978, 0.8333, 0.8729], ["O", 0.881, 0.8814, 0.5408], ["O", 0.3692, 0.3749, 0.9814], ["O", 0.7857, 0.7318, 0.4948], ["O", 0.8628, 0.7825, 0.7825], ["O", 0.4757, 0.9888, 0.4902], ["B", 0.1019, 0.3344, 0.5201], ["Al", 0.8135, 0.6131, 0.5328], ["O", 0.7052, 0.9715, 0.4851], ["O", 0.8398, 0.5736, 0.5918], ["O", 0.1756, 0.9558, 0.709], ["O", 0.6682, 0.4681, 0.9015], ["Al", 0.2773, 0.7867, 0.5728], ["Al", 0.1932, 0.9952, 0.5335], ["B", 0.3036, 0.216, 0.5708], ["Al", 0.3846, 0.9598, 0.8573], ["B", 0.1197, 0.6572, 0.7924], ["Al", 0.8659, 0.2167, 0.756], ["O", 0.0255, 0.2663, 0.5437], ["O", 0.1591, 0.7242, 0.8264], ["O", 0.7108, 0.0369, 0.5766], ["O", 0.7159, 0.469, 0.6599], ["Al", 0.9198, 0.8093, 0.6621], ["O", 0.8748, 0.8731, 0.9858], ["B", 0.3273, 0.182, 0.7342], ["O", 0.9896, 0.9392, 0.638], ["Al", 0.7906, 0.6403, 0.7821], ["B", 0.9096, 0.243, 0.6678], ["O", 0.1278, 0.14, 0.9813]]}, "definitions": "The barrier for holes is the channel's valence edge less the insulator's, and that for electrons is the insulator's conduction edge less the channel's. By our own rule, the glass's valence edge passes over one filled level for every 20 anions, which in oxides usually puts it 0.2 to 0.7 eV under the highest, and with nitrogen can put it further. Its conduction edge passes over up to as many empty levels that are spread over fewer than ten atoms.", "run_times": ["r²SCAN and HSE06 on the channel's crystal in our DFT code (8 atoms): 40 s on 16 vCPUs (AMD EPYC).", "melt, quench and vibrations of the glass with PET-MAD, 6 runs (125 atoms): 1,230 to 2,895 s each on 4 vCPUs (AMD EPYC, Intel Xeon).", "r²SCAN relaxation of the glass in our DFT code, 6 runs (125 atoms): 151 to 278 s each on 16 vCPUs (AMD EPYC).", "levels of the glass in our DFT code, once with HSE06 and twice with dielectric-dependent PBE0, 6 runs (125 atoms): 172 to 465 s each on 16 vCPUs (AMD EPYC, Intel Xeon).", "melt and quench of the insulator on the channel with PET-MAD, 10 runs (254 atoms): 1,267 to 2,051 s each on 16 vCPUs (AMD EPYC).", "r²SCAN relaxation of the stack in our DFT code, 10 runs (254 atoms): 159 to 677 s each on 16 vCPUs (AMD EPYC, Intel Xeon)."]}